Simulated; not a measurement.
{"formula": "NaMnGeF5", "space_group": "C2/c", "property": "magnetic ordering temperature, exchange couplings and magnons", "method": {"name": "r²SCAN+U (U = 1.7 eV on Mn) fit to collinear orders' energies, with a classical Monte Carlo", "program": "The DFT code and UppASD 6.0.2", "known_error": "On oxides and fluorides with a U it was mostly too low, and came within a quarter of the measured ordering temperature for 7 of 9 in our first test but only 1 of 11 in a second, where it gave 0.1 to 2 times the measured one, and it was far too high for a ferromagnetic iodide."}, "notes": ["These values belong to the calculated collinear order, which may well not be the real one, and another order would have others.", "The couplings are from the energies of collinear orders, with the relaxed crystal held. 16 runs were made, in cells of up to 32 atoms. The k-meshes have 18 to 36 points.", "The model leaves out anisotropy, which can hold a collinear order against a small gain.", "The Curie–Weiss temperature is much rougher than an ordering temperature, and can have the wrong sign where couplings compete.", "A coupling's neighbours are the number of such pairs that an atom of its first site has, on average.", "With the same couplings, quantum spins S would have mean-field and Curie–Weiss temperatures (S + 1)/S times as large as these classical ones.", "With a U the couplings and magnons may still be too strong. Classical spins order too low, which can hide that in the temperature.", "The remaining notes are on the crystal's structure and ground state.", "In our tests on five chlorides and bromides, the gap in r²SCAN with a U was up to 1.5 eV too narrow. We have tested no fluoride, whose gap may be several eV too narrow.", "r²SCAN+U can choose the wrong magnetic order, or give one to a crystal that really has none."], "caution": "Some of these results are doubtful; see the notes after them.", "values": {"neel_temperature_K": 6.1, "mean_field_temperature_K": 24, "curie_weiss_temperature_K": -24, "model_keeps_the_order": false, "magnon_bandwidth_meV": null, "mean_spins_with_what_they_induce_μB": {"Mn": 5.0}, "chief_couplings": [{"pair": "Mn–Mn", "distance_Å": 4.21, "neighbours": 2, "spins": "opposed", "J_meV": -2.89}, {"pair": "Mn–Mn", "distance_Å": 5.86, "neighbours": 2, "spins": "parallel", "J_meV": -0.05}, {"pair": "Mn–Mn", "distance_Å": 5.86, "neighbours": 4, "spins": "opposed", "J_meV": -0.02}, {"pair": "Mn–Mn", "distance_Å": 6.73, "neighbours": 2, "spins": "opposed", "J_meV": -0.14}]}, "structure": {"cell": {"a": 7.931, "b": 8.619, "c": 7.951, "beta": 115.96}, "sites": [["Na", "4e", 0, 0.0568, 0.25], ["Mn", "4c", 0.25, 0.25, 0], ["Ge", "4e", 0, 0.4567, 0.25], ["F", "4e", 0, 0.7917, 0.25], ["F", "8f", 0.0768, 0.2912, 0.1415], ["F", "8f", 0.2217, 0.0045, 0.0309]], "relaxed_in": "r²SCAN+U (U = 1.7 eV on Mn)", "starting_structure": "a calculated one from the Alexandria database"}, "ground_state": {"method": "r²SCAN+U", "program": "dft", "energy_above_hull_meV_per_atom": 172, "magnetic_order": "antiferromagnetic"}, "notes_on_the_results": {"notes": ["They are fitted to E = −Σ J e·e over pairs of unit vectors, so a positive J favours parallel spins. There are 7 couplings, out to 8.0 Å, which take in those of longer bonds. Of the couplings, 3 are too small to tell from none, and taken as none. The fit misses the energies by 0.01 meV per spin, where those energies span 6.2 meV per spin.", "All of one atom's couplings add up to: Mn +6.05 meV. In such a sum each counts as positive where it favours this order. In the model, parallel spins lie 6.1 meV per spin above this order, with the structure held.", "Cooled in UppASD, the model ends in another collinear order, 0.02 meV per spin below this order. That gain is 0.7% of the cooled state's energy. In that state the Mn–Mn pairs at 5.86 Å that are parallel in this order have a mean cosine of −1.00, and the Mn–Mn pairs at 5.86 Å that are opposed in this order have a mean cosine of +1.00.", "In a classical Monte Carlo (UppASD) the cooled state orders at 6.1 K, against 24 K in mean field. That state isn't the collinear order that was calculated, but is nearly level with it and has no net moment either, so its temperatures are taken for the crystal's. In one direction its order has next to no stiffness, since its layers or chains are hardly coupled or since couplings cancel, and a lone layer or chain of such spins never quite orders. So the Monte Carlo's figure is only an estimate: the temperature at which the order spreads across the finite sample that was simulated, or across one of its layers. Whether and where the real crystal orders would depend on its anisotropy and on quantum fluctuations, which are left out."]}, "run_times": {"this_property": ["r²SCAN+U single point, 2 runs (16 atoms, 36 k-points, spin-polarised): 17 to 21 s each on 4 vCPUs (Intel Xeon).", "r²SCAN+U single point, 14 runs (32 atoms, spin-polarised): from 6 s (18 k-points) to 20 s (24 k-points) on 16 vCPUs, summing to 2.8 min.", "UppASD, classical Heisenberg Monte Carlo temperature scan with the model's ground state (2 spins and 10 couplings per cell, supercells of some thousands of spins): 28 s on 16 vCPUs (Intel Xeon).", "Together these used 55 vCPU-minutes."]}}